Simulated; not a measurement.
{"formula": "Ni3Ir", "space_group": "R-3m", "property": "relaxed structure and formation energy", "method": {"name": "r²SCAN", "program": "dft", "known_error": "On magnetic metals in our tests, it missed measured formation enthalpies by 0.08 eV per atom and volumes by 2% on average. Its competing phases and elements may have used any of our builds. Put on one zero, their energies agreed within 0.13 meV per atom in nine of ten, but about one magnetic run in fifty ended in another state."}, "notes": ["A learned potential took the relaxation's first steps, and DFT finished it. No distortion of lower symmetry was looked for, except any that an order of spins or orbitals brings, so the crystal may be unstable against one.", "The values with spin–orbit coupling rest on a further run, with no atom moved and the spins started along c. All the others leave it out.", "The hull is built from a list of measured and predicted phases of these elements, in the same method. Most of those were relaxed by a learned potential and then loosely by DFT, which in a few left the potential's cell as it was.", "In our tests the cohesive energies of 22 transition metals missed by 0.4 eV per atom on average, and a compound carries its elements' errors in proportion.", "The states at the Fermi level are averaged over about 0.1 eV.", "A label such as Ni1 counts that element's sites, in the structure's order.", "The formation energy is relative to ferromagnetic fcc Ni and fcc Ir.", "r²SCAN can give a metal moments that are too large, or that the real one lacks, and can choose the wrong order."], "values": {"formation_energy_eV_per_atom": 0.062, "energy_above_hull_meV_per_atom": 73, "cohesive_energy_eV_per_atom": 5.21, "band_gap_eV": 0.0, "states_at_fermi_level_per_eV_per_atom": 1.22, "unenhanced_sommerfeld_coefficient_mJ_per_K2_per_mol_of_atoms": 2.87, "density_g_per_cm3": 12.91, "volume_Å3_per_atom": 11.85, "magnetic_order": "ferromagnetic", "kind_of_order_is_decided_in_this_method": true, "net_moment_μB_per_formula_unit": 2.9, "formation_energy_with_spin_orbit_eV_per_atom": 0.055, "band_gap_with_spin_orbit_eV": 0.0, "states_at_fermi_level_with_spin_orbit_per_eV_per_atom": 1.23, "dimensions_of_bonding": 3, "is_polar": false, "nearest_neighbours_Å": {"Ni–Ni": 2.46, "Ir–Ir": 2.59}, "neighbours": {"Ni1": "12 Ni (6 at 2.46 and 6 at 2.59 Å) [cuboctahedron]", "Ni2": "9 Ni (3 at 2.46 and 6 at 2.59 Å) and 3 Ir at 2.60 Å [cuboctahedron]", "Ir": "6 Ir at 2.59 Å and 6 Ni at 2.60 Å [cuboctahedron]"}, "lowest_mixture_of_other_formulas": [{"formula": "NiIr", "space_group": "I4_1/amd", "share_of_atoms": 0.5, "formation_energy_eV_per_atom": -0.021, "structure_is_from": "Alexandria"}, {"formula": "Ni", "share_of_atoms": 0.5}], "energy_above_that_mixture_meV_per_atom": 73}, "structure": {"cell": {"a": 2.591, "c": 24.456}, "sites": [["Ni", "3a", 0, 0, 0], ["Ni", "6c", 0, 0, 0.2534], ["Ir", "3b", 0, 0, 0.5]], "relaxed_in": "r²SCAN", "before_relaxation": {"source": "a calculated one from the Alexandria database", "space_group": "R-3m", "cell": {"a": 2.616, "c": 24.623}, "sites": [["Ni", "3a", 0, 0, 0], ["Ni", "6c", 0, 0, 0.2529], ["Ir", "3b", 0, 0, 0.5]]}}, "notes_on_the_results": {"notes": ["Another structure of this formula, one from Alexandria in space group Pnma, lies 58 meV per atom below the crystal. That structure has a formation energy of 0.004 eV per atom and 11.7 Å³ per atom, and is listed with 16 atoms in its primitive cell. On its own mesh of k-points, that structure's gap is zero in r²SCAN."]}, "run_times": {"relaxation_and_ground_state": ["The learned potential PET-OMat, first guess at the structure, which DFT may not use (4 atoms): 7 s on 4 vCPUs (AMD EPYC).", "r²SCAN single point, 9 runs: from 7 s (4 atoms, 196 k-points, spin-polarised) to 21 s (8 atoms, 512 k-points, spin-polarised, light settings) on 4 vCPUs (Intel Xeon), summing to 2.1 min.", "r²SCAN single point, 6 runs (spin-polarised): from 6 s (8 atoms, 512 k-points, light settings) to 43 s (8 atoms, 2,700 k-points) on 16 vCPUs, summing to 2.2 min.", "r²SCAN relaxation (4 atoms, 784 k-points, spin-polarised, 5 steps): 21 s on 4 vCPUs (Intel Xeon).", "r²SCAN relaxation, 5 runs (spin-polarised): from 15 s (8 atoms, 392 k-points, 6 steps) to 32 s (4 atoms, 5,400 k-points, 5 steps) on 16 vCPUs (Intel Xeon), summing to 1.8 min.", "r²SCAN single point with band energies (4 atoms, 5,400 k-points, bands at 495 k-points, spin-polarised): 18 s on 16 vCPUs (Intel Xeon).", "r²SCAN single point with density of states (4 atoms, 3,456 k-points, spin-polarised): 8 s on 16 vCPUs (AMD EPYC).", "r²SCAN+SOC single point with density of states (4 atoms, 3,456 k-points): 32 s on 16 vCPUs (Intel Xeon).", "Together these used 90 vCPU-minutes."]}}